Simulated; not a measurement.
{"formula": "KHfS2F", "space_group": "P2_1/m", "property": "point defect", "of": {"defect": "Pm on K's site"}, "method": {"name": "HSE06 supercell at one k-point, with the atoms held where r²SCAN left them after a search in PBEsol, and corrected for its size, with the 4f electrons of Pm held in the core, as many as Pm³⁺ has", "program": "VASP 6.6.1, with our DFT code for the band gap and the permittivities, and pydefect 0.10.1 for the correction", "known_error": "This sort of defect wasn't checked systematically, but donors' levels deeper than 0.1 eV were 0.3 eV from measured ones on average, and anion vacancies' 0.5 eV; any level at which the 4f shell of Pm gains or loses an electron is missing, and so is any charge that needs one."}, "notes": ["Charges from +2 to 0 were calculated, in a supercell of 50 atoms whose images lie 10.3 Å apart. There, at one mean-value k-point, away from Γ, VASP relaxed ten defect structures with PBEsol, and then, with r²SCAN, the best at each charge that the defect held. A relaxation stops, often at its first step in the second functional, once it is predicted to gain under 4 meV more in the first or 8 meV in the second, and that gain is counted. One that runs out of steps may have up to 50 meV left. The size correction (after Kumagai and Oba) uses a static permittivity of 6 to 27 by axis.", "The 4f electrons of Pm are held in the core, so any band edge, level or trapping that they would bring is left out.", "Only the nearest neighbours are listed, so longer bonds may be left out.", "The remaining notes are on the crystal's structure and ground state.", "The gap in r²SCAN is typically 20 to 30% too narrow, by our tests."], "caution": "Some of these results are doubtful; see the notes after them.", "values": {"host_band_gap_eV": 2.75, "stable_charges": null, "transition_levels": [{"charges": "+2/+1", "above_valence_band_eV": null, "below_conduction_band_eV": null}, {"charges": "+1/0", "above_valence_band_eV": null, "below_conduction_band_eV": null}]}, "structure": {"cell": {"a": 7.565, "b": 3.702, "c": 8.61, "beta": 107.87}, "sites": [["K", "2e", 0.203, 0.25, 0.3039], ["Hf", "2e", 0.3259, 0.25, 0.8231], ["S", "2e", 0.657, 0.25, 0.3662], ["S", "2e", 0.6822, 0.25, 0.9657], ["F", "2e", 0.0506, 0.25, 0.7591]], "relaxed_in": "r²SCAN", "starting_structure": "a guess, made by putting other elements into another crystal's structure, and relaxing or resizing it with learned potentials"}, "ground_state": {"method": "r²SCAN", "program": "our DFT code", "energy_above_hull_meV_per_atom": 0, "magnetic_order": "none"}, "notes_on_the_results": {"notes": ["VASP then ran HSE06 on two of the defect's structures and on the perfect cell, with the atoms held. Those are the states that were stable in r²SCAN or might become so, and the hybrid hasn't tested any other charge. The valence-band top is the perfect cell's highest level, moved by r²SCAN's step from its k-point to the true top, and the gap of 2.7 eV is HSE06's by our DFT code. These values leave out spin–orbit coupling, which hardly changes the ground state's gap.", "As the Fermi level rises through the gap, the defect's charge seems to go from +2 to +1, then 0. (+2/+1) isn't settled: at a charge of +1, the study in r²SCAN, with self-interaction taken out, traps its electron, and the hybrid binds it less than that study does, and by under 0.6 eV if at all, on a structure from that study. (+1/0) isn't settled: at a charge of +1, the study in r²SCAN, with self-interaction taken out, traps its electron, and the hybrid binds it less than that study does, and by under 0.6 eV if at all, on a structure from that study. It isn't known whether the defect can turn negative.", "Counting from the valence-band top, the study from r²SCAN's energies, in the same gap, has (+2/+1) at 1.97 eV; (+1/0) not settled. That study's energy at a charge of +1 isn't plain r²SCAN's, whose self-interaction tends to spread a carrier. The trapped electron's energy is taken from its orbital, as calculated in the same structure without that carrier. Not all of that study's levels are settled.", "At a charge of +2, it has 2 F at 2.35 Å and 5 S at 2.84 to 3.30 Å, where K had 2 F at 2.60 Å and 5 S at 3.28 to 3.31 Å.", "With self-interaction taken out, the study in r²SCAN traps an electron 0.78 eV from the conduction-band bottom, at a charge of +1. Methods can differ by half an eV or more on such a carrier, even on one structure.", "These further numbers aren't settled. A state at a charge of +1 isn't counted, since a carrier is bound less than in r²SCAN with its self-interaction taken out. If it is counted, then by HSE06's own states, at +2 and +1, (+2/+1) lies 0.45 eV below the conduction-band bottom. The energy of so spread an electron depends on the cell. At its one k-point, the perfect crystal's lowest empty level lies 0.20 eV above the conduction-band bottom, and the electron gains up to 0.11 eV by exchange with itself.", "HSE06 often makes so wide a gap too narrow, by a few tenths of an eV or, in the widest, by over 2 eV, so levels may lie further from one edge or both than is given, and one just inside the true gap may be missed."]}, "run_times": {"this_property": ["Our DFT code, r²SCAN single point (10 atoms, 36 k-points): 15 s on 4 vCPUs (Intel Xeon).", "Our DFT code, HSE06 single point with band energies (10 atoms, 48 k-points, bands at 2 k-points): 1.9 min on 16 vCPUs (Intel Xeon).", "Our DFT code, r²SCAN single point with band energies (10 atoms, 80 k-points, bands at 4 k-points): 20 s on 4 vCPUs (Intel Xeon).", "Our DFT code, r²SCAN DFPT Γ-point phonons, permittivity and Born charges with their ground state (10 atoms, 72 k-points, further k-points of its own for the field's response): 42 s on 16 vCPUs (AMD EPYC).", "pydefect, finite-size charge corrections, 19 runs: 2 to 3 s each on 4 vCPUs (Intel Xeon), summing to 44 s.", "Its runs, timed or not, include those on the perfect crystal, and the semilocal search for the defect's structures."]}}